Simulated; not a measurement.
{"material": "amorphous Al₈₃Ta₁₇ oxide", "family": "amorphous high-κ oxides", "design": {"base": "Al", "second": "Ta", "second_percent": 17, "third": null, "third_percent": 0, "fourth": null, "fourth_percent": 0, "nitrogen": 0}, "nominal_atomic_percent": {"Al": 31.09, "O": 62.55, "Ta": 6.37}, "method": "One cell of this glass, which learned potentials quenched from the melt and DFT then relaxed. One cell's values scatter about the glass's. Springs kept the hot anions from pairing. So fast a quench leaves more disorder than a real glass has, and the composition may really crystallise or unmix. VASP then calculated the cells in r²SCAN+rVV10 at one k-point, without spin. A cell counts as relaxed if no force is over 0.15 eV/Å. A learned potential proposes how the ions follow a strain or a field, and directions in which it slides are pinned. That can leave one cell's modulus a fifth too high. The moduli are Voigt's averages, an upper bound. Neighbours are counted within 1.32 times the cation's usual distance to its three nearest anions, and their means are over the cations. The mean bond length averages each kind of bond's median. The formation energy is from the elements' crystals and molecules, whose runs had their own cutoff and k-meshes, with no correction. The electrons' responses are plain r²SCAN's. The spectrum is of independent electrons on a finer mesh, with the empty bands raised by HSE06's shift. Tauc's line is fitted where α is 30,000 to 200,000 per cm, and no gap is given where it ends well below the cells' lowest transitions. The index is at 633 nm, from ε∞ in a finite field, with that spectrum's dispersion.", "check_against_measurements": {"summary": "Against measurements on dense films and bulk glasses of oxides and oxynitrides, this method's mean error, and its root-mean-square error in a change, were: density 1% low and 5% (45 cases); Young's modulus 18% low and 21% (29 cases); index 1% high and 3% (34 cases); dielectric constant κ 3% low and 37% (76 cases); Tauc gap 13% low and 23% (31 cases, and 1 with no value). Over amorphous materials of all sorts, they were 1% high and 2% for 50 bond lengths, and 1% high and 13% for 53 coordination numbers. No formation energy or thermal conductivity was compared.", "properties": {"density": {"bar": "met", "least_change_taken_as_resolved": "12%"}, "Young's modulus": {"bar": "missed, with an error in a change of 21% (23% among films), against a bar of 11% and 64% for predicting no change", "least_change_taken_as_resolved": "26%"}, "refractive index": {"bar": "missed, with an error in a change of 4.1% among films, against a bar of 3.5% and 19% for predicting no change", "least_change_taken_as_resolved": "7%"}, "dielectric constant κ": {"bar": "missed, with an error in a change of 37% (45% among films), against a bar of 15% and 90% for predicting no change", "least_change_taken_as_resolved": "57%"}, "Tauc gap": {"bar": "missed, with an error in a change of 23%, against a bar of 9% and 39% for predicting no change", "least_change_taken_as_resolved": "26%"}, "mean bond length": {"bar": "missed, with an error in a change of 2.7% among films, against a bar of 2% and 22% for predicting no change", "least_change_taken_as_resolved": "4%"}, "mean coordination number": {"bar": "missed, with an error in a change of 13% (15% among films), against a bar of 10% and 69% for predicting no change", "least_change_taken_as_resolved": "17%"}}}, "atoms_in_the_cell": {"Al": 30, "O": 60, "Ta": 6}, "density_g_per_cm3": 4.49, "youngs_modulus_gpa": 155.949, "mean_coordination": 4.944, "mean_bond_length_angstrom": 1.853, "formation_energy_ev_per_atom": -3.178, "static_dielectric_constant": 11.901, "refractive_index": 1.794, "tauc_gap_ev": 4.853, "bulk_modulus_gpa": 131.435, "shear_modulus_gpa": 59.877, "electronic_dielectric_constant": 3.147, "hse06_gap_between_levels_at_gamma_ev": 4.98, "failures": [], "structure_from_the_learned_potential": {"cubic_cell_side_angstrom": 10.193, "positions_angstrom": {"Al": [[7.483, 1.27, 0.895], [4.255, 10.027, 6.007], [5.279, 7.377, 7.173], [0.805, 2.469, 7.008], [1.673, 4.998, 5.109], [8.087, 0.795, 3.713], [9.421, 4.088, 1.378], [2.193, 8.852, 0.894], [8.239, 5.999, 7.755], [1.508, 3.973, 9.739], [3.614, 2.353, 7.897], [1.081, 6.993, 6.957], [7.272, 8.739, 6.039], [3.793, 5.03, 7.337], [3.293, 8.271, 8.768], [3.819, 4.382, 2.468], [4.446, 0.488, 0.113], [1.534, 10.044, 6.901], [5.113, 1.8, 3.05], [7.716, 6.246, 0.626], [9.604, 8.539, 2.029], [0.201, 6.978, 9.579], [7.519, 3.634, 5.28], [0.007, 2.986, 4.076], [5.217, 2.294, 5.777], [5.061, 3.418, 0.097], [4.539, 6.454, 0.077], [4.223, 6.212, 4.448], [8.292, 0.967, 6.761], [6.494, 4.431, 2.928]], "O": [[7.974, 4.541, 6.786], [2.104, 9.62, 2.509], [0.341, 7.818, 3.413], [8.549, 7.488, 9.743], [1.67, 7.462, 8.629], [0.899, 8.508, 6.007], [10.064, 4.425, 3.026], [7.711, 4.726, 1.574], [8.458, 1.879, 8.353], [4.04, 3.458, 6.451], [4.213, 6.508, 8.445], [6.817, 1.262, 2.556], [5.451, 4.047, 8.537], [0.229, 6.018, 5.227], [0.87, 1.687, 3.376], [5.986, 3.292, 4.371], [3.362, 7.746, 4.283], [8.161, 7.587, 5.025], [6.941, 2.388, 6.545], [0.558, 8.186, 0.722], [7.699, 9.629, 7.636], [6.2, 7.056, 0.261], [6.68, 2.556, 10.069], [2.742, 4.04, 8.494], [5.155, 5.605, 3.079], [7.718, 5.053, 4.166], [2.835, 5.198, 3.827], [5.383, 3.329, 1.931], [7.75, 0.078, 5.271], [6.143, 10.166, 0.184], [10.017, 1.172, 6.351], [1.17, 0.836, 0.664], [2.494, 0.087, 5.172], [3.084, 9.728, 9.808], [0.261, 5.189, 0.182], [4.873, 6.019, 6.068], [5.266, 8.648, 8.596], [7.891, 5.027, 9.235], [1.94, 3.253, 1.123], [8.484, 10.17, 0.008], [0.483, 2.825, 8.782], [9.007, 9.997, 2.663], [3.309, 7.531, 0.567], [3.15, 9.064, 7.175], [7.058, 7.256, 7.474], [4.939, 0.945, 4.635], [4.099, 2.072, 9.631], [0.889, 3.492, 5.547], [0.462, 10.042, 8.422], [4.743, 1.144, 7.127], [2.344, 5.807, 6.503], [8.533, 7.075, 2.125], [4.085, 4.87, 0.666], [5.503, 8.685, 5.939], [4.096, 0.867, 1.809], [3.414, 2.763, 3.213], [8.571, 2.46, 4.372], [2.191, 1.498, 7.343], [9.888, 6.407, 7.861], [9.082, 2.391, 0.904]], "Ta": [[1.877, 8.778, 4.239], [2.217, 1.643, 2.133], [9.995, 1.077, 9.606], [7.047, 8.802, 9.269], [7.239, 3.397, 8.392], [9.079, 6.427, 3.97]]}}, "structure_relaxed_by_dft": {"cubic_cell_side_angstrom": 10.183, "positions_angstrom": {"Al": [[7.465, 1.268, 0.883], [4.256, 10.013, 5.992], [5.27, 7.374, 7.168], [0.795, 2.47, 7.008], [1.683, 4.992, 5.114], [8.086, 0.793, 3.707], [9.416, 4.078, 1.381], [2.185, 8.862, 0.886], [8.229, 5.988, 7.735], [1.504, 3.967, 9.731], [3.606, 2.356, 7.887], [1.077, 6.981, 6.942], [7.274, 8.724, 6.031], [3.801, 5.023, 7.338], [3.291, 8.269, 8.759], [3.818, 4.384, 2.469], [4.433, 0.488, 0.105], [1.54, 10.034, 6.9], [5.12, 1.801, 3.046], [7.717, 6.241, 0.625], [9.601, 8.527, 2.027], [0.207, 6.973, 9.563], [7.507, 3.63, 5.268], [0.011, 2.977, 4.084], [5.202, 2.288, 5.763], [5.049, 3.423, 0.098], [4.531, 6.451, 0.075], [4.228, 6.213, 4.445], [8.274, 0.965, 6.755], [6.489, 4.429, 2.918]], "O": [[7.967, 4.533, 6.769], [2.111, 9.618, 2.504], [0.348, 7.798, 3.404], [8.549, 7.478, 9.733], [1.671, 7.456, 8.613], [0.896, 8.506, 6.006], [10.05, 4.422, 3.035], [7.708, 4.72, 1.57], [8.431, 1.86, 8.357], [4.033, 3.458, 6.435], [4.207, 6.5, 8.439], [6.818, 1.258, 2.549], [5.425, 4.052, 8.523], [0.242, 6.02, 5.237], [0.876, 1.676, 3.395], [5.978, 3.278, 4.354], [3.361, 7.74, 4.286], [8.166, 7.567, 5.031], [6.928, 2.384, 6.533], [0.562, 8.176, 0.721], [7.706, 9.608, 7.626], [6.197, 7.043, 0.248], [6.663, 2.562, 10.055], [2.733, 4.032, 8.484], [5.155, 5.607, 3.074], [7.7, 5.047, 4.16], [2.838, 5.194, 3.827], [5.38, 3.331, 1.923], [7.737, 0.078, 5.264], [6.131, 10.166, 0.172], [9.994, 1.18, 6.349], [1.168, 0.826, 0.673], [2.498, 0.095, 5.172], [3.066, 9.734, 9.784], [0.254, 5.182, 0.184], [4.879, 6.01, 6.066], [5.251, 8.646, 8.589], [7.872, 5.023, 9.214], [1.921, 3.243, 1.124], [8.469, 10.143, 0.019], [0.47, 2.822, 8.778], [9.026, 9.985, 2.677], [3.318, 7.55, 0.556], [3.153, 9.053, 7.163], [7.047, 7.249, 7.477], [4.929, 0.94, 4.622], [4.09, 2.075, 9.621], [0.883, 3.496, 5.554], [0.468, 10.027, 8.414], [4.739, 1.146, 7.119], [2.354, 5.805, 6.503], [8.529, 7.067, 2.121], [4.066, 4.871, 0.669], [5.504, 8.675, 5.931], [4.104, 0.866, 1.805], [3.419, 2.768, 3.214], [8.559, 2.458, 4.362], [2.183, 1.5, 7.337], [9.876, 6.397, 7.851], [9.064, 2.383, 0.904]], "Ta": [[1.872, 8.775, 4.238], [2.226, 1.634, 2.146], [9.984, 1.068, 9.602], [7.04, 8.788, 9.264], [7.22, 3.388, 8.374], [9.084, 6.405, 3.963]]}}, "run_times": ["melt and quench on the learned potential PET-MAD-S 1.6 (with VASP's single points, to correct its pressure), 5 runs (96 to 102 atoms): 4,668 to 6,677 s each on 4 vCPUs (AMD EPYC).", "r²SCAN+rVV10 relaxation in VASP, 6 runs (96 to 102 atoms): 305 to 551 s each on 16 vCPUs (AMD EPYC).", "r²SCAN response to a field in VASP, 4 runs (96 to 102 atoms): 913 to 1,557 s each on 16 vCPUs (AMD EPYC).", "r²SCAN+rVV10 force constants in VASP, 4 runs (96 to 102 atoms): 405 to 515 s each on 16 vCPUs (AMD EPYC, Intel Xeon).", "r²SCAN+rVV10 elastic constants in VASP, 6 runs (96 to 102 atoms): 614 to 1,296 s each on 16 vCPUs (AMD EPYC).", "HSE06 levels in VASP, 4 runs (96 to 102 atoms): 93 to 208 s each on 16 vCPUs (AMD EPYC, Intel Xeon).", "r²SCAN optical spectrum in VASP, 4 runs (96 to 102 atoms): 289 to 430 s each on 16 vCPUs (AMD EPYC, Intel Xeon).", "melt and quench on the learned potential PET-MAD-S 1.6 (102 atoms): 3,416 s on 4 vCPUs (Intel Xeon)."]}